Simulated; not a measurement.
{"formula": "Tl2PbNiO6", "space_group": "C2", "property": "orbital make-up of the electronic states", "method": {"name": "r²SCAN+U (U = 2.4 eV on Ni), with Löwdin's projections of the states", "program": "our DFT code", "known_error": "In our tests on eleven compounds of Cr to Ni, VASP's U, which acts on other orbitals than our DFT code's, gave the d states 1 to 9 points more of the valence edge, in one made the lowest empty state another band's, and moved the d states' centre up by up to 0.4 eV and the anion's p down by up to 0.6 in the five where those were compared, while another choice of orbitals often changes a share by 10 to 60% of itself."}, "notes": ["Our DFT code projects the states on free atoms' orbitals, made orthogonal by Löwdin's method, and our own script averages over energy, so counts and shares are approximate.", "A shell's centre is the mean energy of the middle 80% of its filled states, over all its element's atoms, and its marks are the means around their 10% and 90% points. Its count includes its share of the bonds, so a formally empty shell has one too.", "What a shell has below the lowest energy that is counted, as in the 2s bands of N, O and F, is left out, so its count can be short.", "Energies are from the Fermi level, and states are counted down to −12 eV, or −17 for Tl 6s and Pb 6s. A shell may have gaps between its marks, so its centre is a mean and needn't be a level. Weight in a distant band can pull a mark far out, and the centre too.", "The U lowers the filled states of the shell that it acts on and raises the empty ones, so these figures depend on its size.", "Densities of states are of both spins, and are converged to about 5%, except beside narrow peaks and in dips. Those at the Fermi level are averaged over about 0.1 eV, so beside a steep edge they take in its tail.", "The rest of the states lies in shells that aren't named, such as most elements' outer s, or in no orbital, as between the atoms. Most metals' empty p shells aren't projected on, so their neighbours' counts and shares take in part of that weight.", "These states are calculated without spin–orbit coupling, which would split Pb 6p and Tl 6p.", "The remaining notes are on the crystal's structure and ground state.", "r²SCAN+U can choose the wrong magnetic order, or give one to a crystal that really has none."], "caution": "The crystal's structure or ground state is in some doubt; see the notes after the results.", "values": {"filled_shells": {"Tl 6s": {"electrons_per_atom": 0.9, "centre_eV": -5.53, "lower_mark_eV": -6.4, "upper_mark_eV": -3.2}, "Tl 6p": {"electrons_per_atom": 0.7, "centre_eV": -3.18, "lower_mark_eV": -5.5, "upper_mark_eV": -1.5}, "Pb 6s": {"electrons_per_atom": 0.9, "centre_eV": -7.35, "lower_mark_eV": -8.1, "upper_mark_eV": -4.6}, "Pb 6p": {"electrons_per_atom": 0.9, "centre_eV": -3.91, "lower_mark_eV": -6.5, "upper_mark_eV": -1.8}, "Ni 3d": {"electrons_per_atom": 8.2, "centre_eV": -2.62, "lower_mark_eV": -5.0, "upper_mark_eV": -0.8}, "O 2p": {"electrons_per_atom": 4.9, "centre_eV": -2.56, "lower_mark_eV": -5.8, "upper_mark_eV": -0.8}}, "states_at_the_fermi_level_per_eV_per_atom": null, "mean_states_per_eV_per_atom_in_ranges_from_the_fermi_level": {"−1.5 to 0 eV": 0.78, "−0.3 to 0 eV": 0.33, "0 to 0.3 eV": 0.007, "0 to 1.5 eV": 0.019}, "shares_at_the_fermi_level_percent": {"O 2p": 69, "Ni 3d": 24, "Pb 6s": 1, "Tl 6p": 1, "Tl 6s": 1, "the rest": 4}, "states_at_the_fermi_level_per_eV_per_atom_of_its_element": null}, "structure": {"cell": {"a": 9.855, "b": 5.673, "c": 5.434, "beta": 121.95}, "sites": [["Tl", "4c", 0.2494, 0, 0.7178], ["Pb", "2a", 0, 0.9768, 0], ["Ni", "2b", 0, 0.4764, 0.5], ["O", "4c", 0.0819, 0.2366, 0.3355], ["O", "4c", 0.0827, 0.7242, 0.3495], ["O", "4c", 0.2515, 0.9345, 0.1028]], "relaxed_in": "r²SCAN+U (U = 2.4 eV on Ni)", "starting_structure": "a calculated one from the Alexandria database"}, "ground_state": {"method": "r²SCAN+U", "program": "our DFT code", "energy_above_hull_meV_per_atom": 60, "magnetic_order": "antiferromagnetic"}, "notes_on_the_results": {"notes": ["No value is given for the states at the Fermi level, since the states vary too steeply with energy there for an average to describe them.", "Within 1.5 eV of the Fermi level the density of states, per eV and atom and averaged over about 0.1 eV, is highest (1.31) at −0.90 eV. Within 1.5 eV of the Fermi level it is lowest (0.007) at +0.20 eV.", "The remaining notes are on the crystal's structure and ground state.", "The electrons with a U may settle in several states, and this is the lowest that a search found in this cell.", "The crystal comes out as a metal with its U, which suits insulators: a U favours moments, and an order of charges or orbitals that would open a gap can be missed."]}, "run_times": {"this_property": ["Our DFT code, r²SCAN+U single point with density of states (20 atoms, 180 k-points, 1,296-point k-mesh for the density of states, spin-polarised): 11 min on 16 vCPUs (Intel Xeon)."]}}